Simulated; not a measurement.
{"formula": "Hf5VSb2", "space_group": "I4/mcm", "property": "orbital make-up of the electronic states", "method": {"name": "r²SCAN, with Löwdin's projections of the states", "program": "our DFT code", "known_error": "In our tests on 61 crystals, our DFT code and VASP agreed within 0.05 eV on a centre and 1 point on a share nine times in ten, but another choice of orbitals often changes a share by 10 to 60% of itself, and typically moves a centre by 0.1 eV, or by 0.3 for an early metal's d and 0.7 for a metal's p."}, "notes": ["Our DFT code projects the states on free atoms' orbitals, made orthogonal by Löwdin's method, and our own script averages over energy, so counts and shares are approximate.", "A shell's centre is the mean energy of the middle 80% of its filled states, over all its element's atoms, and its marks are the means around their 10% and 90% points. Its count includes its share of the bonds, so a formally empty shell has one too.", "Energies are from the Fermi level, and states are counted down to −17 eV. A shell may have gaps between its marks, so its centre is a mean and needn't be a level. Weight in a distant band can pull a mark far out, and the centre too.", "Densities of states are of both spins, and are converged to about 5%, except beside narrow peaks and in dips. Those at the Fermi level are averaged over about 0.1 eV, so beside a steep edge they take in its tail.", "The rest of the states lies in shells that aren't named, such as most elements' outer s, or in no orbital, as between the atoms. Most metals' empty p shells aren't projected on, so their neighbours' counts and shares take in part of that weight.", "These states are calculated without spin–orbit coupling, which would split Hf 5d and Sb 5p."], "values": {"filled_shells": {"Hf 5d": {"electrons_per_atom": 3.2, "centre_eV": -1.86, "lower_mark_eV": -5.3, "upper_mark_eV": -0.3}, "V 3d": {"electrons_per_atom": 3.9, "centre_eV": -1.34, "lower_mark_eV": -2.4, "upper_mark_eV": -0.5}, "Sb 5s": {"electrons_per_atom": 1.4, "centre_eV": -10.52, "lower_mark_eV": -11.2, "upper_mark_eV": -7.6}, "Sb 5p": {"electrons_per_atom": 3.6, "centre_eV": -3.91, "lower_mark_eV": -5.7, "upper_mark_eV": -1.8}}, "states_at_the_fermi_level_per_eV_per_atom": 0.78, "mean_states_per_eV_per_atom_in_ranges_from_the_fermi_level": {"−1.5 to 0 eV": 1.02, "−0.3 to 0 eV": 0.84, "0 to 0.3 eV": 0.71, "0 to 1.5 eV": 0.75}, "shares_at_the_fermi_level_percent": {"Hf 5d": 71, "V 3d": 14, "Sb 5p": 4, "Sb 5s": 1, "the rest": 11}, "states_at_the_fermi_level_per_eV_per_atom_of_its_element": {"Hf 5d": 0.88, "V 3d": 0.89, "Sb 5s": 0.016, "Sb 5p": 0.12}}, "structure": {"cell": {"a": 11, "c": 5.558}, "sites": [["Hf", "4b", 0, 0.5, 0.25], ["Hf", "16k", 0.0737, 0.2052, 0], ["V", "4a", 0, 0, 0.25], ["Sb", "8h", 0.1625, 0.6625, 0]], "relaxed_in": "r²SCAN", "starting_structure": "a calculated one, made by putting other elements into a structure from the Materials Project or the Crystallography Open Database and relaxing it with the learned potential PET-OMat"}, "ground_state": {"method": "r²SCAN", "program": "our DFT code", "energy_above_hull_meV_per_atom": 0, "magnetic_order": "none"}, "notes_on_the_results": {"notes": ["Within 1.5 eV of the Fermi level the density of states, per eV and atom and averaged over about 0.1 eV, is highest (1.59) at −1.00 eV. It stays above half of that from −1.53 to −0.68 eV, which reaches beyond those 1.5 eV. Within 1.5 eV of the Fermi level it is lowest (0.43) at +0.45 eV."]}, "run_times": {"this_property": ["Our DFT code, r²SCAN single point with density of states (16 atoms, 7×7×7 k-mesh, 13×13×13 k-mesh for the density of states): 2.0 min on 16 vCPUs (Intel Xeon)."]}}